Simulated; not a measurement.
{"formula": "Rb2PuBr2Cl4", "space_group": "C2/m", "property": "band gap", "method": {"name": "HSE06, without phonons or spin–orbit coupling", "program": "dft", "known_error": "We have no test on such magnets, and in our tests on four magnetic dioxides of actinides HSE06 missed the measured gap by 0.3 eV on average."}, "notes": ["Whether the gap is direct is judged in the zone of the magnetic cell, which is twice as large as the crystal's primitive cell and folds its bands.", "Spin–orbit coupling, which is left out, splits a partly filled f shell, and may change this gap markedly.", "The remaining notes are on the crystal's structure and ground state.", "A partly filled 5f shell has several states in r²SCAN, and a calculation can end in one that is up to 0.1 eV per atom above the lowest, with another gap and another ranking of the magnetic orders. An order of the 5f electrons can distort a crystal far more here than it really does: in our tests it strained a cubic one by 3.5%.", "r²SCAN puts the filled 5f levels of plutonium too high and the empty ones too low, so the real gap may be much wider than r²SCAN's, as it was by 1.5 to 2 eV in our tests of three dioxides.", "r²SCAN+rVV10 can choose the wrong magnetic order, or give one to a crystal that really has none."], "caution": "The crystal's structure or ground state is in some doubt; see the notes after the results.", "values": {"band_gap_eV": 2.65, "gap_type": "indirect", "least_direct_gap_eV": 2.75, "band_gap_with_spin_orbit_eV": null}, "structure": {"cell": {"a": 12.752, "b": 7.245, "c": 7.432, "beta": 123.27}, "sites": [["Rb", "4i", 0.2405, 0, 0.7173], ["Pu", "2a", 0, 0, 0], ["Br", "4i", 0.2571, 0, 0.2045], ["Cl", "8j", 0.0278, 0.2471, 0.2745]], "relaxed_in": "r²SCAN+rVV10", "starting_structure": "a calculated one from the Alexandria database"}, "ground_state": {"method": "r²SCAN+rVV10", "program": "dft", "energy_above_hull_meV_per_atom": 1, "band_gap_eV": 1.06, "band_gap_with_spin_orbit_eV": 1.06, "magnetic_order": "antiferromagnetic", "kind_of_order_is_decided_in_this_method": false}, "notes_on_the_results": {"notes": ["HSE06 with spin–orbit coupling isn't set up here for magnets. The change that the coupling makes in r²SCAN+rVV10 would leave a gap of 2.65 eV, but what it does to this partly filled shell there needn't hold in HSE06.", "The remaining notes are on the crystal's structure and ground state.", "The crystal's relaxation began in space group I4/mmm with 9 atoms in the primitive cell, and didn't keep that symmetry.", "The ground state's moments on plutonium are the spins alone, without the orbital moments that spin–orbit coupling brings. The real moments on plutonium, and their order, may be quite different, or they may vanish.", "The magnetic order is undecided, since the lowest states are too close to rank with confidence."]}, "run_times": {"this_property": ["HSE06 single point with band energies (18 atoms, 15 k-points, bands at 7 k-points, spin-polarised): 15 min on 16 vCPUs (Intel Xeon).", "HSE06 single point with band energies (18 atoms, 15 k-points, bands at 7 k-points, spin-polarised): 5.5 min on 32 vCPUs (AMD EPYC).", "PBEsol+U single point, 2 runs (18 atoms, 4 k-points, spin-polarised): 14 to 18 s each on 4 vCPUs (Intel Xeon).", "PBEsol+U search for the lowest filling of the orbitals (18 atoms, 4 k-points, spin-polarised, light settings): 68 s on 4 vCPUs (Intel Xeon).", "Together these used 6.9 vCPU-hours."]}}